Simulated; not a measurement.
{"step": "cyclo[CH2CH2CH2CHCHCH]* → chd* + H*", "abbreviations": {"chd": "1,3-cyclohexadiene, C6H8"}, "face": "Mo(321)", "about": "Part of a network of reactions for the thermal atomic layer deposition of Mo on itself. The slab was cut from the crystal at rev-vdW-DF2's lattice (a = 3.149 Å), and is 8.2 Å thick, with its lowest 45% of atoms held. It has narrow (110) terraces, between close-packed steps. In rev-vdW-DF2's tests of this slab with Cl, CO and an adatom, a finer k-mesh than the energies' moved an energy of adsorption by up to 0.02 eV (0.9%), a wider cell (where the site was the same) by 0.010 eV (0.5%), and more held layers by 0.007 eV (0.4%), where the percentages are of those energies' mean size.", "method": "Plane-wave PAW DFT in our DFT code. rev-vdW-DF2 made the structures and vibrations, from starts that learned potentials proposed, and r²SCAN+rVV10, optB88-vdW and RPBE are single points on those structures. optB88-vdW is close kin to rev-vdW-DF2, so their agreement shows little, and RPBE has no dispersion, so it binds large fragments too weakly. A star marks what is adsorbed. Each fragment is alone in its cell on a clean face, where a film that grows is crowded and rough. Energies are electronic, with no zero-point energy unless they say so. The slab is Mo66, with its lowest 30 atoms held, in a cell of 1.11 nm² by 25 Å, with a dipole correction. Its k-mesh is 2×2 shifted for structures and 3×3 for energies, which are extrapolated from a Gaussian smearing of 0.2 eV. Each energy had a search for lower electronic states. rev-vdW-DF2's also tested for a magnet, and the other methods have spin only where it found one. Wavenumbers are with the slab held still, so by the reduced mass the stretch of a bond to one of its atoms is too low, by up to about half where that atom is much the lighter. Reactants and products are each at their lowest found, and apart, from runs that aren't among those timed here. Atoms count as bonded within 1.22 times the sum of their covalent radii plus 0.1 Å, and hollows of different stacking aren't told apart.", "search": "The learned potential PET-MAD began 18 scans and 40 guesses with the bonds half made, and refined the lowest, which it also tried at 24 other places. Another learned potential climbed from 32 copies of the lowest tops. DFT tried 4 of the lowest paths, and a lower one may exist. Moves between sites and conformers are taken to be faster than the step. One calculator jumped between all these structures, which is the likely cause of any warning on its trajectory's energy.", "known_errors": ["Against 15 barriers of small molecules on Ru, Rh, Ir and NiAl, derived from measurements (three are those of functionals that match molecular beams, one of them RPBE), the mean absolute error was 0.41 eV (46% of the mean size) in rev-vdW-DF2, 0.50 (55%) in r²SCAN+rVV10, 0.35 (39%) in optB88-vdW and 0.16 (18%) in RPBE. On average rev-vdW-DF2 put the 7 from the gas 0.56 eV (77%) too low, the 5 splittings on the surface 0.29 eV (31%) too low and the 3 recombinations 0.28 eV (22%) too high. In rev-vdW-DF2, 29 differences between them of over 0.2 eV (0.87 on average) were 58% off, and 86% had the right sign. So rev-vdW-DF2 missed our pass mark (0.2 eV and 25%, with differences under 50% off and 85% right in sign). RPBE met it. Trends between faces are barely tested. No measured case had a halogen, a precursor or a large ligand, or was on Mo or a silicide.", "A random 162 steps were searched again on PET-MAD alone, about three times as hard and from another seed. In rev-vdW-DF2 its top was over 0.1 eV lower (about 14% of a typical barrier) in 24, and that much higher in 11. Only 10 of the lower ones were converged saddles that lead to the products, and those were at most 0.5 eV lower.", "As a test of the program alone, VASP made r²SCAN+rVV10 single points on the same structures for 1099 steps of smaller fragments without spin. Its barriers differed from our DFT code's by a mean 0.004 eV (0.6% of their mean size), and by at most 0.03."], "outcome": "The top is a saddle that was converged on DFT's forces, with a negative curvature along its mode. DFT relaxations from its two sides gave the structures before and after it. Those could stop at 0.05 eV/Å, so either may be a shelf and no true minimum.", "top_above_the_reactants_eV": {"rev-vdW-DF2": 0.39, "r²SCAN+rVV10": 0.41, "optB88-vdW": 0.47, "RPBE": 0.46, "range": "0.08 eV, 18% of their mean size (0.08 eV without RPBE)"}, "reaction_energy_eV": {"rev-vdW-DF2": -0.53, "r²SCAN+rVV10": -0.61, "optB88-vdW": -0.5, "RPBE": -0.47, "range": "0.14 eV, 27% of their mean size (0.11 eV without RPBE)", "signs": "agree"}, "rates": {"about": "By transition-state theory, at kT/h over the highest in free energy of the top and the two sides, with no tunnelling, diffusion or count of equivalent paths. Where two fragments meet, a constant is per site, and is to be multiplied by both coverages. The adsorbate's atoms vibrate harmonically on a rigid slab, with imaginary modes and those under 50 cm⁻¹ raised to that, which understates the entropy of what is loosely bound.", "°C": [200, 300, 400], "forward": {"rev-vdW-DF2_zero_point_change_to_the_top_eV": -0.13, "rev-vdW-DF2_prefactor_over_the_top_at_300_°C_per_s": "9.5e+12", "log10_rate_constant_per_s": {"rev-vdW-DF2": [10.2, 10.7, 11.1], "r²SCAN+rVV10": [10.0, 10.6, 11.0], "optB88-vdW": [9.3, 10.0, 10.5], "RPBE": [9.5, 10.1, 10.6], "range": [0.9, 0.7, 0.6], "range_without_RPBE": [0.9, 0.7, 0.6]}}, "backward": {"rev-vdW-DF2_zero_point_change_to_the_top_eV": -0.02, "rev-vdW-DF2_prefactor_over_the_top_at_300_°C_per_s": "6.2e+12", "log10_rate_constant_per_s": {"rev-vdW-DF2": [3.2, 4.9, 6.1], "r²SCAN+rVV10": [2.1, 4.0, 5.4], "optB88-vdW": [2.6, 4.4, 5.7], "RPBE": [3.0, 4.8, 6.0], "range": [1.1, 0.9, 0.7], "range_without_RPBE": [1.1, 0.9, 0.7]}}}, "in_rev-vdW-DF2": {"apart": {"cyclo[CH2CH2CH2CHCHCH]*": "C to 1 Mo; C to 2 Mo (×2)", "chd*": "C to 1 Mo (×2); C to 2 Mo (×2); H to 1 Mo", "H*": "H to 2 Mo"}, "along_the_path": {"before": {"eV_against_the_top_on_the_structures_mesh": -0.24, "parting_C5–H6_Å": 1.11, "bonded": "C to 1 Mo; C to 2 Mo (×2)"}, "top": {"eV_against_the_top_on_the_structures_mesh": 0.0, "parting_C5–H6_Å": 1.5, "bonded": "C to 1 Mo (×3); H to 1 Mo; C to 2 Mo"}, "after": {"eV_against_the_top_on_the_structures_mesh": -0.7, "parting_C5–H6_Å": 2.79, "bonded": "C to 1 Mo (×2); C to 2 Mo (×2); H to 3 Mo; H to 1 Mo"}}, "at_the_top": {"bonds_to_the_slab_Å": {"C1–Mo(s)": [2.24], "C3–Mo(s)": [2.27], "C5–Mo(s)": [2.43], "H6–Mo(s)": [1.86], "C14–Mo(s)": [2.36, 2.37]}, "own_bonds_Å": {"C1–C3": 1.42, "C3–C5": 1.46, "C5–C8": 1.52, "C8–C11": 1.54, "C1–C14": 1.45, "C11–C14": 1.53}, "bader_charge_e": -0.75, "bader_charges_e": {"C1": -0.14, "C3": -0.19, "C5": -0.1, "C8": 0.06, "C11": 0.03, "C14": -0.32}, "work_function_eV": {"clean": 4.45, "with_it": 3.8}, "d_band_centre_of_the_bonded_atoms_when_clean_eV": -0.15, "largest_move_of_a_slab_atom_Å": 0.24, "wavenumbers_cm-1": "806i 57 72 117 126 198 321 331 421 498 517 604 632 747 786 806 821 841 868 961 966 997 1041 1064 1089 1111 1173 1202 1226 1272 1298 1339 1359 1392 1422 1440 1521 2781 2823 2916 2932 2968 2974 3009 3086", "structure_Å": "C1 0.00 0.00 2.07; H2 0.57 0.93 2.00; C3 -1.41 0.00 2.29; H4 -1.96 0.93 2.51; C5 -2.02 -1.31 2.38; H6 -2.19 -1.99 1.05; H7 -3.11 -1.29 2.54; C8 -1.30 -2.39 3.17; H9 -1.78 -3.37 2.98; H10 -1.44 -2.17 4.24; C11 0.20 -2.45 2.84; H12 0.44 -3.43 2.38; H13 0.81 -2.41 3.76; C14 0.62 -1.31 1.91; H15 1.72 -1.23 1.76; Mo(s) -0.98 -0.85 0.23; Mo(s) 1.08 -2.69 0.04"}}, "run_times": ["a search for a fragment's poses with the learned potential PET-MAD (81 atoms): 544 s on 16 vCPUs (Intel Xeon).", "a search for a step's saddles with the learned potential PET-MAD (81 atoms): 303 s on 16 vCPUs (AMD EPYC).", "rev-vdW-DF2 search for a saddle and its ends in our DFT code, with the learned potential PET-MAD choosing the steps, 2 runs (81 atoms): 743 to 1,981 s each on 16 vCPUs (AMD EPYC, Intel Xeon).", "rev-vdW-DF2 relaxation of a slab in our DFT code (66 atoms): 29 s on 16 vCPUs (AMD EPYC).", "rev-vdW-DF2 single point on a slab in our DFT code, with a search for lower electronic states, 3 runs (66 to 81 atoms): 16 to 629 s each on 16 vCPUs (AMD EPYC, Intel Xeon).", "r²SCAN+rVV10 single point on a slab in our DFT code, with a search for lower electronic states, 2 runs (66 to 81 atoms): 117 to 221 s each on 16 vCPUs (AMD EPYC).", "optB88-vdW single point on a slab in our DFT code, with a search for lower electronic states, 2 runs (66 to 81 atoms): 36 to 158 s each on 16 vCPUs (AMD EPYC, Intel Xeon).", "RPBE single point on a slab in our DFT code, with a search for lower electronic states, 2 runs (66 to 81 atoms): 34 to 61 s each on 16 vCPUs (AMD EPYC).", "searches for saddles and their ends with a learned potential, and not DFT (81 atoms): 22 s on one shared H100.", "rev-vdW-DF2 force constants of an adsorbate by finite differences in our DFT code, 3 runs (81 atoms): 408 to 525 s each on 16 vCPUs (AMD EPYC)."]}